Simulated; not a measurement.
{"material": "amorphous SiO₂/largely crystalline HfO₂ with an oxide layer of 50% Ta and 50% Zr, at 10.9×10¹⁴ cations/cm²", "family": "thinner and thicker dipole layers between amorphous silica and largely crystalline hafnia", "design": {"dopant": "Ta", "codopant": "Zr", "share": 50, "cations": 12}, "added_cations_1e14_per_cm2": {"Ta": 5.44, "Zr": 5.44}, "method": "Learned potentials made this structure. NEP89 quenched the two films, and PET-MAD relaxed them, and then, with every mass set to 25 u, melted the middle of the stack at 5000 K, held it at 3200 K for 4.5 ps, cooled it to 1400 K in 9 ps and then to 100 K, and relaxed it. r²SCAN at 500 eV (PAW, Γ point, dipole correction) then relaxed it for up to 12 steps, towards 0.12 eV/Å. Atoms tagged 0 stayed where the potentials put them, and those tagged 2 moved as one body. The undoped stacks' and crystalline oxides' values were calculated beforehand in the DFT code, with the same PAW files. A threshold shift is the vacuum step of a blank, which is the same stack with a layer of HfO₂, less this stack's. The blank's layer has as many cations as this one. What HSE06 adds to the blank is taken from a blank with eight. No cell was tested for whether bonds still join the silica to the hafnia.", "check_against_measurements": "At this dose the method failed its check. With La, Al and Y, mean shifts from the blank were 0.37 V off, where predicting no shift gives 0.29, though the three came out in the measured order. From the stack with no layer, which wasn't the check's zero, they were 0.20 V off. The measured values were interpolated or scaled from other doses, and the other elements and quantities are unchecked at this one. Measured with Ta alone, in other stacks: about +0.1 V from a cap of unknown dose (Sato et al., VLSI Symposium 2008). No measured shift was compared for Zr.", "limits": "There is no silicon channel, gate metal or fixed charge, and the layer was put at the interface by hand. The potentials have no explicit long-range electrostatics. PET-MAD's energies favour large dipoles more than r²SCAN's do, so it probably exaggerates differences between layers. The slab's free faces can set its gap. The melt's height is fixed by an assumed volume for each oxide, which the added thickness mostly repeats.", "note": "This is one small glass. Its step scatters from glass to glass by 0.6 to 1.2 V, depending on the layer, so only the mean of many is a prediction. A state's shares are as the DFT code divides it among the atoms, and another division would give other shares.", "zero_of_the_shifts": "The blank only adds HfO₂ to HfO₂, which should shift nothing, yet its vacuum step lies 0.41 ± 0.05 V from that of the stack with no layer, for an unknown cause. So the zero of these shifts is unsure by about that much, and those from the blank were mostly more negative than the measured ones. This layer's mean shift is negative from the blank and positive from the stack with no layer, so the calculation doesn't show which way it moves a threshold.", "threshold_shift_of_all_cells_V": {"mean": -0.177, "standard_error": 0.065, "cells": 128, "mean_from_the_stack_with_no_layer": 0.232}, "r2SCAN": {"vacuum_step_hafnia_less_silica_eV": -1.367, "slab_gap_eV": 3.788, "highest_filled_state_shares": {"O": 0.96, "Si": 0.0, "Hf": 0.0, "Ta": 0.02, "Zr": 0.01}, "lowest_empty_state_shares": {"O": 0.32, "Si": 0.0, "Hf": 0.07, "Ta": 0.57, "Zr": 0.04}, "threshold_shift_V": -0.51, "largest_force_left_eV_per_angstrom": 0.569, "dopants": {"Ta": {"effective_coordination_number": 5.15, "oxygen_bond_angstrom": 1.955, "share_of_its_oxygens_on_Si": 0.21, "share_of_its_oxygens_on_Hf": 0.38}, "Zr": {"effective_coordination_number": 5.02, "oxygen_bond_angstrom": 2.074, "share_of_its_oxygens_on_Si": 0.28, "share_of_its_oxygens_on_Hf": 0.28}}, "Si_O_Si_bridges": 42, "oxygens_on_one_Si": 12, "O_O_bonds": 0}, "structure_from_the_learned_potentials": {"cell_angstrom": [10.5, 10.5, 31.0], "elements": "O O O O O O Si O O O O Si O Si O O O O O O Si Si O O O Si O O Si Si O O Si O O O Si Si O O O Si O Si O Si O O O O O Si Si Si O O Si Si O Si O Si O Si O O O Si O O O Si O O O Hf O O O Hf Hf Hf O O O Hf Hf O O O O O O O O O O O Hf O O Hf O Hf O Hf O O Hf Hf O O Hf O O Hf Hf Hf O O O O O Hf Hf Hf O O O O O O Hf O O O Hf Hf O O Hf Hf O O O O O O O Ta Ta O Zr O O O O O O O O O O Zr Ta O Zr Ta O O O Ta Zr O O O O Zr O Ta O O Zr", "tags": "100011010110110101000100011010111101001101001011100110001101101100100010121122221211212212122221111112212112212121122112222121111212211211122212111111111111111111111111111111111111111", "positions_angstrom": [[0.443, 7.117, 10.62], [0.661, 9.747, 8.206], [6.392, 0.08, 5.941], [7.056, 6.276, 7.831], [8.853, 1.15, 11.82], [6.57, 4.499, 9.832], [3.548, 4.322, 8.453], [1.115, 0.683, 13.205], [1.014, 5.761, 5.583], [8.301, 4.118, 14.931], [7.686, 6.086, 13.322], [2.032, 4.522, 5.882], [2.806, 6.67, 11.808], [7.756, 9.29, 9.557], [0.21, 8.219, 6.088], [8.794, 2.463, 9.572], [8.786, 9.761, 6.931], [3.37, 5.339, 9.678], [6.623, 9.384, 8.356], [3.448, 2.837, 9.1], [7.683, 5.137, 8.762], [7.235, 7.314, 14.295], [4.848, 4.446, 7.484], [6.923, 8.059, 6.006], [3.56, 4.6, 5.23], [9.855, 6.834, 9.435], [4.607, 4.466, 11.715], [0.083, 6.417, 7.995], [1.498, 10.42, 9.476], [8.781, 2.547, 7.956], [6.028, 8.213, 13.64], [1.826, 4.319, 11.767], [1.939, 9.928, 12.51], [6.574, 6.71, 15.712], [0.452, 0.403, 5.828], [1.166, 3.956, 14.323], [10.4, 6.648, 6.384], [6.131, 1.59, 6.509], [9.626, 4.183, 12.621], [8.794, 8.065, 9.342], [1.228, 3.154, 5.433], [0.682, 4.568, 12.953], [7.602, 1.926, 7.068], [0.953, 1.858, 6.394], [1.749, 9.674, 10.896], [5.069, 4.354, 5.877], [8.835, 5.644, 9.812], [6.94, 9.508, 10.94], [5.886, 2.166, 10.962], [2.431, 1.623, 7.004], [10.278, 2.245, 7.448], [0.758, 0.822, 14.825], [9.476, 1.21, 10.329], [3.51, 1.493, 8.196], [5.62, 2.829, 5.557], [5.017, 1.381, 7.662], [8.204, 4.544, 13.37], [6.024, 3.778, 11.2], [8.871, 6.285, 5.898], [3.176, 5.152, 11.282], [0.573, 1.17, 10.018], [7.275, 6.494, 6.239], [7.027, 3.737, 12.531], [1.26, 7.172, 12.038], [2.263, 4.556, 7.494], [8.531, 4.134, 7.824], [8.792, 0.022, 9.482], [10.399, 9.663, 6.761], [6.222, 5.468, 5.484], [3.064, 0.186, 9.005], [0.57, 6.201, 13.143], [7.186, 9.444, 6.82], [0.564, 1.384, 22.09], [4.117, 10.198, 25.757], [7.656, 9.169, 21.783], [9.389, 8.13, 21.678], [9.354, 2.552, 23.756], [7.613, 7.758, 25.712], [7.619, 10.201, 25.76], [5.864, 3.799, 25.34], [5.782, 2.699, 21.585], [7.616, 1.141, 24.235], [9.711, 0.933, 15.343], [7.527, 1.42, 22.032], [4.115, 2.505, 25.707], [0.645, 0.175, 20.321], [4.12, 6.385, 24.234], [9.366, 0.021, 23.946], [4.16, 3.932, 21.882], [4.114, 4.948, 25.765], [2.336, 1.437, 20.247], [2.36, 2.545, 23.755], [0.62, 4.945, 25.77], [9.361, 7.799, 23.754], [5.868, 0.022, 23.943], [5.813, 1.374, 19.991], [3.419, 8.522, 15.224], [6.051, 6.37, 20.303], [2.363, 2.832, 21.664], [7.712, 6.606, 22.095], [2.372, 4.287, 20.118], [5.869, 9.05, 25.332], [5.862, 2.549, 23.752], [4.184, 5.36, 20.338], [7.614, 4.95, 25.769], [9.379, 2.714, 21.638], [5.426, 3.814, 19.673], [0.61, 2.503, 25.71], [9.363, 3.8, 25.344], [5.879, 7.998, 21.632], [5.868, 5.27, 23.95], [4.166, 1.349, 22.05], [7.616, 6.388, 24.24], [4.135, 6.619, 22.044], [9.469, 9.184, 19.835], [2.37, 9.047, 25.333], [0.62, 6.382, 24.237], [7.561, 0.081, 20.234], [0.648, 6.342, 18.623], [2.376, 7.794, 23.748], [7.609, 2.507, 25.713], [4.123, 7.756, 25.705], [9.368, 5.273, 23.958], [2.385, 8.07, 21.607], [4.116, 1.136, 24.232], [4.872, 2.394, 18.258], [0.691, 6.65, 22.002], [7.198, 7.853, 18.233], [0.63, 3.872, 21.95], [0.625, 7.753, 25.704], [0.62, 9.209, 21.853], [2.368, 5.267, 23.947], [9.367, 9.052, 25.338], [2.328, 9.422, 20.014], [9.333, 1.298, 20.224], [0.618, 10.194, 25.763], [0.663, 5.338, 20.436], [4.042, 0.043, 20.356], [9.456, 4.214, 20.193], [2.364, 0.019, 23.944], [0.615, 1.135, 24.237], [2.366, 3.799, 25.34], [4.09, 9.13, 21.897], [5.869, 7.798, 23.748], [7.453, 3.952, 21.555], [1.694, 1.776, 15.724], [8.071, 5.408, 18.382], [1.183, 9.835, 15.355], [9.237, 6.705, 20.218], [9.348, 0.733, 17.307], [5.703, 7.6, 17.21], [5.792, 9.364, 20.108], [10.33, 8.177, 15.379], [9.677, 6.56, 16.414], [3.507, 9.932, 12.9], [0.487, 0.483, 18.195], [9.434, 9.112, 16.886], [5.971, 2.478, 16.661], [3.274, 3.222, 17.497], [8.822, 2.527, 17.454], [1.171, 8.53, 12.965], [7.818, 0.199, 18.241], [3.921, 0.565, 18.27], [6.898, 0.75, 11.903], [4.742, 9.439, 14.401], [1.457, 8.266, 17.156], [9.257, 7.514, 18.218], [2.492, 6.862, 17.908], [4.045, 0.536, 15.47], [0.465, 3.99, 16.93], [5.772, 9.149, 16.14], [2.136, 3.736, 16.032], [2.775, 9.932, 16.849], [2.424, 5.678, 16.469], [4.483, 6.182, 18.14], [8.596, 8.205, 14.418], [5.982, 0.709, 13.671], [9.064, 4.382, 16.79], [3.77, 3.503, 14.812], [7.761, 5.412, 20.335], [3.844, 8.423, 17.757], [2.66, 6.791, 19.976], [5.097, 2.158, 14.961]]}, "structure_after_r2SCAN": {"cell_angstrom": [10.5, 10.5, 31.0], "elements": "O O O O O O Si O O O O Si O Si O O O O O O Si Si O O O Si O O Si Si O O Si O O O Si Si O O O Si O Si O Si O O O O O Si Si Si O O Si Si O Si O Si O Si O O O Si O O O Si O O O Hf O O O Hf Hf Hf O O O Hf Hf O O O O O O O O O O O Hf O O Hf O Hf O Hf O O Hf Hf O O Hf O O Hf Hf Hf O O O O O Hf Hf Hf O O O O O O Hf O O O Hf Hf O O Hf Hf O O O O O O O Ta Ta O Zr O O O O O O O O O O Zr Ta O Zr Ta O O O Ta Zr O O O O Zr O Ta O O Zr", "tags": "100011010110110101000100011010111101001101001011100110001101101100100010121122221211212212122221111112212112212121122112222121111212211211122212111111111111111111111111111111111111111", "positions_angstrom": [[0.509, 6.863, 10.579], [0.661, 9.747, 8.206], [6.392, 0.08, 5.941], [7.056, 6.276, 7.831], [8.963, 1.064, 11.812], [6.577, 4.427, 9.75], [3.548, 4.322, 8.453], [1.313, 0.392, 12.964], [1.014, 5.761, 5.583], [8.549, 3.705, 14.591], [7.865, 5.667, 12.91], [2.032, 4.522, 5.882], [2.904, 6.472, 11.841], [7.786, 9.281, 9.539], [0.21, 8.219, 6.088], [8.847, 2.452, 9.575], [8.786, 9.761, 6.931], [3.43, 5.302, 9.701], [6.623, 9.384, 8.356], [3.448, 2.837, 9.1], [7.683, 5.137, 8.762], [7.482, 6.907, 13.89], [4.848, 4.446, 7.484], [6.923, 8.059, 6.006], [3.56, 4.6, 5.23], [9.861, 6.79, 9.428], [4.76, 4.337, 11.679], [0.083, 6.417, 7.995], [1.521, 10.362, 9.448], [8.781, 2.547, 7.956], [6.299, 7.823, 13.245], [2.017, 4.093, 11.794], [2.088, 9.611, 12.306], [6.829, 6.244, 15.275], [0.452, 0.403, 5.828], [1.048, 3.675, 14.328], [10.4, 6.648, 6.384], [6.131, 1.59, 6.509], [9.83, 3.883, 12.305], [8.877, 8.083, 9.373], [1.228, 3.154, 5.433], [0.792, 4.282, 12.879], [7.602, 1.926, 7.068], [0.953, 1.858, 6.394], [1.764, 9.406, 10.723], [5.069, 4.354, 5.877], [8.8, 5.65, 9.821], [6.991, 9.48, 10.926], [5.806, 2.014, 10.684], [2.431, 1.623, 7.004], [10.278, 2.245, 7.448], [1.001, 0.378, 14.572], [9.529, 1.18, 10.316], [3.51, 1.493, 8.196], [5.62, 2.829, 5.557], [5.017, 1.381, 7.662], [8.386, 4.141, 13.055], [6.075, 3.577, 11.044], [8.871, 6.285, 5.898], [3.32, 4.983, 11.293], [0.631, 1.098, 10.049], [7.275, 6.494, 6.239], [7.199, 3.298, 12.26], [1.339, 6.889, 11.959], [2.263, 4.556, 7.494], [8.531, 4.134, 7.824], [8.779, 0.048, 9.433], [10.399, 9.663, 6.761], [6.222, 5.468, 5.484], [3.064, 0.186, 9.005], [0.674, 5.932, 13.111], [7.186, 9.444, 6.82], [0.994, 0.65, 21.6], [4.63, 9.446, 25.252], [8.138, 8.432, 21.344], [9.868, 7.387, 21.197], [9.866, 1.8, 23.25], [8.126, 7.006, 25.206], [8.132, 9.449, 25.254], [6.377, 3.047, 24.834], [6.312, 2.03, 21.121], [8.129, 0.389, 23.729], [9.964, 0.353, 15.093], [8.097, 0.684, 21.519], [4.628, 1.753, 25.201], [1.14, -0.532, 19.884], [4.632, 5.634, 23.728], [9.879, -0.73, 23.44], [4.69, 3.237, 21.343], [4.626, 4.197, 25.26], [2.817, 0.745, 19.831], [2.872, 1.793, 23.249], [1.132, 4.193, 25.264], [9.874, 7.047, 23.248], [6.381, -0.73, 23.437], [6.329, 0.72, 19.556], [3.752, 7.78, 14.77], [6.558, 5.735, 19.807], [2.894, 2.168, 21.173], [8.217, 5.847, 21.613], [2.911, 3.599, 19.577], [6.382, 8.298, 24.826], [6.375, 1.797, 23.246], [4.706, 4.719, 19.806], [8.127, 4.198, 25.264], [9.894, 2.022, 21.104], [6.05, 3.219, 19.169], [1.122, 1.751, 25.204], [9.876, 3.048, 24.838], [6.369, 7.3, 21.154], [6.381, 4.518, 23.444], [4.69, 0.652, 21.576], [8.129, 5.637, 23.734], [4.645, 5.896, 21.548], [9.894, 8.58, 19.414], [2.883, 8.295, 24.827], [1.133, 5.631, 23.731], [8.057, -0.632, 19.808], [1.109, 5.883, 18.234], [2.888, 7.042, 23.242], [8.122, 1.755, 25.207], [4.636, 7.004, 25.2], [9.88, 4.521, 23.452], [2.867, 7.363, 21.13], [4.629, 0.384, 23.726], [5.475, 1.73, 17.833], [1.171, 5.904, 21.471], [7.641, 7.288, 17.744], [1.146, 3.153, 21.405], [1.138, 7.002, 25.198], [1.11, 8.47, 21.373], [2.881, 4.515, 23.441], [9.88, 8.3, 24.832], [2.813, 8.741, 19.533], [9.869, 0.673, 19.572], [1.13, 9.442, 25.257], [1.175, 4.628, 19.856], [4.546, -0.628, 19.9], [9.947, 3.555, 19.694], [2.877, -0.733, 23.438], [1.128, 0.383, 23.731], [2.878, 3.047, 24.834], [4.577, 8.41, 21.413], [6.382, 7.046, 23.242], [7.988, 3.226, 21.071], [1.868, 1.391, 15.451], [8.552, 4.755, 17.863], [1.535, 9.408, 15.034], [9.636, 6.054, 19.695], [9.794, 0.185, 17.063], [6.076, 7.143, 16.785], [6.295, 8.702, 19.649], [10.675, 7.689, 14.906], [10.123, 6.023, 15.956], [3.652, 9.521, 12.628], [1.117, -0.221, 17.749], [9.868, 8.584, 16.53], [6.435, 1.763, 16.193], [3.934, 2.46, 16.754], [9.346, 1.992, 17.048], [1.221, 8.269, 12.817], [8.189, -0.347, 17.807], [4.404, -0.01, 17.913], [6.963, 0.782, 11.771], [4.924, 8.907, 14.081], [1.828, 7.676, 16.675], [9.682, 6.941, 17.736], [2.93, 6.354, 17.487], [4.128, -0.08, 15.216], [1.004, 3.52, 16.976], [6.074, 8.706, 15.751], [2.441, 3.267, 15.73], [2.936, 9.462, 16.658], [2.92, 5.132, 16.084], [4.924, 5.661, 17.717], [8.873, 7.733, 14.082], [6.018, 0.452, 13.462], [9.619, 3.836, 16.319], [3.776, 3.049, 14.25], [8.233, 4.699, 19.809], [4.195, 7.916, 17.36], [3.152, 6.109, 19.521], [5.029, 1.674, 14.804]]}, "run_times": ["melt and quench of 2 cells with the learned potential PET-MAD, 64 runs (183 atoms): 2,191 to 5,471 s each on 4 vCPUs (AMD EPYC, Intel Xeon).", "r²SCAN relaxation, 128 runs (183 atoms): 156 to 1,100 s each on 16 vCPUs (AMD EPYC, Intel Xeon).", "HSE06 single point, 4 runs (183 atoms): 549 to 808 s each on 16 vCPUs (AMD EPYC)."]}